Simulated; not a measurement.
{"formula": "V2Co3Pt4", "space_group": "C2/m", "property": "electric field gradients and quadrupole couplings", "method": {"name": "r²SCAN", "program": "dft", "known_error": "These runs use the DFT code's usual PAW data, as the ground state did."}, "notes": ["The gradients are for atoms at rest. Vzz is the tensor's principal value of largest size. A coupling is the size of eQVzz/h, for the isotope's tabulated quadrupole moment Q (Stone, IAEA, INDC(NDS)-0833, 2021). A site's number counts its element's sites in the structure's order.", "Spin–orbit coupling is left out, which can move the gradients at and beside Pt. In our tests it moved some heavy elements' by next to nothing, and Bi's in Bi₂Se₃ by over half.", "The gradients are those of the magnetic state, whose order, uneven filling of the orbitals or slight distortion can give a site a gradient or an asymmetry that the structure's symmetry forbids. Where it makes a site's atoms differ, the largest is given. An NQR line leaves out the hyperfine field of that order, which would split it.", "The remaining notes are on the crystal's structure and ground state.", "r²SCAN puts the magnetic metals Cr, Fe and Co too low in energy beside many of their compounds, so one that has been made can seem unstable, most of all where that element is among its competing phases.", "r²SCAN can give a metal moments that are too large, or that the real one lacks, and can choose the wrong order."], "caution": "Some of these results are doubtful; see the notes after them.", "structure": {"cell": {"a": 8.423, "b": 3.828, "c": 7.907, "beta": 109.03}, "sites": [["V", "4i", 0.3236, 0, 0.7638], ["Co", "2a", 0, 0, 0], ["Co", "4i", 0.3396, 0, 0.449], ["Pt", "4i", 0.0131, 0, 0.3333], ["Pt", "4i", 0.336, 0, 0.111]], "relaxed_in": "r²SCAN", "starting_structure": "a calculated one from the Alexandria database"}, "values": {"sites": {"V": {"Vzz_1e21_V_per_m2": 1.74, "asymmetry": 0.1, "isotope": "51V", "quadrupole_coupling_size_MHz": 2.19, "highest_NQR_line_MHz": 0.468}, "Co1": {"Vzz_1e21_V_per_m2": -5.52, "asymmetry": 0.41, "isotope": "59Co", "quadrupole_coupling_size_MHz": 56.1, "highest_NQR_line_MHz": 11.8}, "Co2": {"Vzz_1e21_V_per_m2": 1.8, "asymmetry": 0.28, "isotope": "59Co", "quadrupole_coupling_size_MHz": 18.3, "highest_NQR_line_MHz": 3.89}, "Pt1": {"Vzz_1e21_V_per_m2": 2.85, "asymmetry": 0.87, "Vzz_axis": "at 41° to its shortest bond (to Co)"}, "Pt2": {"Vzz_1e21_V_per_m2": 4.53, "asymmetry": 0.42, "Vzz_axis": "at 46° to its shortest bond (to Co)"}}}, "ground_state": {"method": "r²SCAN", "program": "dft", "energy_above_hull_meV_per_atom": 56, "magnetic_order": "ferrimagnetic"}, "notes_on_the_results": {"notes": ["By Löwdin's projections in the DFT code, Pt1's d orbitals hold 8.95 electrons, and dxy + dx²−y² − (dxz + dyz)/2 − dz² is 0.00, with z along the axis of Vzz; Pt2's d orbitals hold 8.95 electrons, and dxy + dx²−y² − (dxz + dyz)/2 − dz² is −0.04, with z along the axis of Vzz. These counts move charge from anions to cations, so they compare only between sites with like neighbours, and to about 0.03 electron. A positive imbalance makes Vzz more positive, but uneven p orbitals, which aren't counted, often outweigh it.", "The gradient at Pt1 and Pt2 is what is left of large parts that cancel.", "At V, Co1 and Co2, a coarser mesh of k-points may change the gradient by up to a quarter, or by 0.04 × 10²¹ V/m² where it is small.", "We haven't compared a gradient at Pt1 and Pt2 with measurement, so the known error doesn't cover it.", "Where the asymmetry is near 1, Vzz's sign and axis say little."]}, "run_times": {"this_property": ["r²SCAN single point with electric field gradients (9 atoms, 3,456 k-points, spin-polarised): 3.5 min on 16 vCPUs (Intel Xeon).", "r²SCAN single point with electric field gradients on a coarser k-mesh as a check (9 atoms, 1,701 k-points, spin-polarised): 77 s on 16 vCPUs (Intel Xeon).", "r²SCAN single point (9 atoms, 756 k-points, spin-polarised): 2.4 min on 16 vCPUs (Intel Xeon).", "Together these used 1.9 vCPU-hours."]}}